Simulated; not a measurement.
{"formula": "YGe2NbO8", "space_group": "I-4m2", "property": "orbital make-up of the electronic states", "method": {"name": "r²SCAN, with Löwdin's projections of the states", "program": "our DFT code", "known_error": "In our tests on 61 crystals, our DFT code and VASP agreed within 0.05 eV on a centre and 1 point on a share nine times in ten, but another choice of orbitals often changes a share by 10 to 60% of itself, and typically moves a centre by 0.1 eV, or by 0.3 for an early metal's d and 0.7 for a metal's p."}, "notes": ["Our DFT code projects the states on free atoms' orbitals, made orthogonal by Löwdin's method, and our own script averages over energy, so counts and shares are approximate.", "A shell's centre is the mean energy of the middle 80% of its filled states, over all its element's atoms, and its marks are the means around their 10% and 90% points. Its count includes its share of the bonds, so a formally empty shell has one too.", "What a shell has below the lowest energy that is counted, as in the 2s bands of N, O and F, is left out, so its count can be short.", "Energies are from the valence-band top, and states are counted down to −12 eV, or −17 for Ge 4s. A shell may have gaps between its marks, so its centre is a mean and needn't be a level. Weight in a distant band can pull a mark far out, and the centre too.", "The shares of the highest filled and the lowest empty state are means over any states that are degenerate with them. Those within 0.3 eV can differ, since a flatter band nearby can outweigh that state.", "The rest of the states lies in shells that aren't named, such as most elements' outer s, or in no orbital, as between the atoms. Most metals' empty p shells aren't projected on, so their neighbours' counts and shares take in part of that weight.", "The d shell of Y is wide enough to take in part of the neighbours' states, so its weight in the filled states can be too high.", "The remaining notes are on the crystal's structure and ground state.", "In a wide-gap oxide of Ti, V, Nb, Ta, Mo or W, the gap in r²SCAN is typically 0 to 15% below the measured edge of absorption, by our tests."], "structure": {"cell": {"a": 6.78, "c": 6.218}, "sites": [["Y", "2a", 0, 0, 0], ["Ge", "2b", 0, 0, 0.5], ["Ge", "2c", 0, 0.5, 0.25], ["Nb", "2d", 0, 0.5, 0.75], ["O", "8i", 0.1988, 0, 0.3193], ["O", "8i", 0.3242, 0, 0.9543]], "relaxed_in": "r²SCAN", "starting_structure": "a calculated one from the Alexandria database"}, "values": {"filled_shells": {"Y 4d": {"electrons_per_atom": 1.1, "centre_eV": -2.59, "lower_mark_eV": -5.3, "upper_mark_eV": -0.7}, "Ge 4s": {"electrons_per_atom": 0.5, "centre_eV": -6.74, "lower_mark_eV": -7.7, "upper_mark_eV": -4.4}, "Ge 4p": {"electrons_per_atom": 0.9, "centre_eV": -3.78, "lower_mark_eV": -5.1, "upper_mark_eV": -1.7}, "Nb 4d": {"electrons_per_atom": 2.4, "centre_eV": -3.59, "lower_mark_eV": -5.7, "upper_mark_eV": -1.7}, "O 2p": {"electrons_per_atom": 4.9, "centre_eV": -2.14, "lower_mark_eV": -5.1, "upper_mark_eV": -0.4}}, "shares_within_0.3_eV_of_the_valence_band_top_percent": {"O 2p": 97, "Y 4d": 1, "the rest": 2}, "shares_within_0.3_eV_of_the_conduction_band_bottom_percent": {"Nb 4d": 70, "O 2p": 20, "Ge 4p": 4, "Y 4d": 2, "the rest": 4}, "shares_of_the_highest_filled_state_percent": {"O 2p": 99, "the rest": 1}, "shares_of_the_lowest_empty_state_percent": {"Nb 4d": 69, "O 2p": 17, "Ge 4p": 7, "the rest": 6}}, "ground_state": {"method": "r²SCAN", "program": "our DFT code", "energy_above_hull_meV_per_atom": 117, "magnetic_order": "none"}, "run_times": {"this_property": ["Our DFT code, r²SCAN single point with density of states (12 atoms, 6×6×6 k-mesh, 12×12×12 k-mesh for the density of states): 22 s on 16 vCPUs (AMD EPYC)."]}}